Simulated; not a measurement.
{"formula": "C8H6Br4", "space_group": "P2_1/c", "property": "band gap", "method": {"name": "HSE06, without phonons or spin–orbit coupling, but for the values that name the coupling", "program": "dft", "known_error": "In our tests on crystals of molecules or rare-gas atoms, HSE06's gap was 2 to 4.6 eV narrower than our G₀W₀'s and 3.8 narrower than one measured band gap, though 0.3 above one edge of absorption."}, "notes": ["Coordinates of k are in the reciprocal axes of the conventional cell."], "structure": {"cell": {"a": 6.559, "b": 8.759, "c": 9.07, "beta": 103.64}, "sites": [["C", "4e", 0.0716, 0.1103, 0.115], ["C", "4e", 0.1352, 0.61, 0.4714], ["C", "4e", 0.1529, 0.2223, 0.2369], ["C", "4e", 0.2061, 0.5024, 0.5834], ["H", "4e", 0.0381, 0.2555, 0.2999], ["H", "4e", 0.298, 0.185, 0.313], ["H", "4e", 0.3678, 0.5049, 0.6479], ["Br", "4e", 0.2258, 0.0829, 0.6482], ["Br", "4e", 0.332, 0.7447, 0.9344]], "relaxed_in": "r²SCAN+rVV10", "starting_structure": "a measured one from the Crystallography Open Database"}, "values": {"band_gap_eV": 4.1, "gap_type": "indirect", "valence_top_at": "zone-boundary point k = (0.5, 0, 0)", "conduction_bottom_at": "zone-boundary point k = (0, 0.5, 0)", "least_direct_gap_eV": 4.16, "least_direct_gap_at": "zone-boundary point k = (0.5, 0, 0)", "band_gap_with_spin_orbit_eV": 4.1}, "ground_state": {"method": "r²SCAN+rVV10", "program": "dft", "energy_above_hull_meV_per_atom": 140, "band_gap_eV": 3.34, "magnetic_order": "none"}, "notes_on_the_results": {"notes": ["Spin–orbit coupling doesn't change the gap in r²SCAN on this structure, and so is taken not to change HSE06's."]}, "run_times": {"this_property": ["HSE06 single point with band energies (36 atoms, 12 k-points, bands at 8 k-points): 23 s on 16 vCPUs (Intel Xeon).", "r²SCAN single point (36 atoms, 24 k-points): 22 s on 4 vCPUs (Intel Xeon).", "r²SCAN single point (36 atoms, 72 k-points): 12 s on 16 vCPUs (Intel Xeon).", "r²SCAN single point with band energies, 4 runs (36 atoms, 24 k-points): from 8 s (bands at 6 k-points) to 21 s (bands at 72 k-points) on 16 vCPUs (Intel Xeon), summing to 54 s.", "r²SCAN+SOC single point with band energies (36 atoms, 24 k-points, with a search for the band edges over many further k-points): 22 s on 16 vCPUs (Intel Xeon).", "Together these used 31 vCPU-minutes.", "Of these, the runs added for a study of the band edges with spin–orbit coupling (methods run: r²SCAN, r²SCAN+SOC) used 25 vCPU-minutes.", "A calculation may also rest on runs that weren't added for it."]}}